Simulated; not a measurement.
{"formula": "LaRhCuGa2", "space_group": "I-4m2", "property": "plasma frequency and Fermi velocity", "method": {"name": "r²SCAN", "program": "The DFT code and BoltzTraP2 26.3.1", "known_error": "In our tests on 28 metals, its plasma frequencies missed the measured ones by 13% in the median and were mostly too high, most of all in the magnets Fe and FeSn, at 1.7 and 2.6 times the measured."}, "notes": ["BoltzTraP2 interpolated the bands from 525 irreducible k-points. The sums over the Fermi surface are at 300 K, without spin–orbit coupling. The plasma frequency is Drude's, unscreened. All electrons are taken to have one mean free path λ, which isn't calculated. Correlations that make electrons heavier are left out."], "caution": "The crystal's structure or ground state is in some doubt; see the notes after the results.", "structure": {"cell": {"a": 4.328, "c": 10.013}, "sites": [["La", "2a", 0, 0, 0], ["Rh", "2c", 0, 0.5, 0.25], ["Cu", "2d", 0, 0.5, 0.75], ["Ga", "4e", 0, 0, 0.3678]], "relaxed_in": "r²SCAN", "starting_structure": "a calculated one from the Open Quantum Materials Database"}, "values": {"plasma_frequency_eV": 4.32, "rms_fermi_velocity_1e5_m_per_s": 3.53, "resistivity_times_mean_free_path_1e-16_ohm_m2": 11.3, "lowest_plasma_frequency_eV": 4.19, "highest_plasma_frequency_eV": 4.57, "resistivity_times_mean_free_path_along_best_axis_1e-16_ohm_m2": 11.0, "resistivity_times_mean_free_path_along_worst_axis_1e-16_ohm_m2": 12.1}, "ground_state": {"method": "r²SCAN", "program": "dft", "energy_above_hull_meV_per_atom": 81, "magnetic_order": "none"}, "notes_on_the_results": {"notes": ["The plasma frequency is 4.19 eV in the ab plane and 4.57 along c, with a root mean square of 4.32. On their own k-mesh, these sums have 1.08 states per eV and atom at the Fermi level.", "The resistivity times λ is 11.0 × 10⁻¹⁶ Ω m² in the ab plane and 12.1 along c, with a harmonic mean of 11.3.", "The remaining notes are on the crystal's structure and ground state.", "Another structure of this formula, one from OQMD in space group P4/nmm, lies 79 meV per atom below the crystal."]}, "run_times": {"this_property": ["r²SCAN single point with band energies, 4 runs (5 atoms, 512 k-points): from 9 s (bands at 89 k-points) to 18 s (bands at 320 k-points) on 4 vCPUs (AMD EPYC), summing to 56 s.", "r²SCAN single point with band energies (5 atoms, 512 k-points, bands at 525 k-points): 14 s on 16 vCPUs (Intel Xeon).", "BoltzTraP2, band interpolation and Boltzmann transport, 3 runs (5 atoms, 5 bands): from 7 s (89 irreducible k-points) to 8 s (525 irreducible k-points) on 4 vCPUs (AMD EPYC), summing to 23 s.", "Together these used 9.0 vCPU-minutes."]}}